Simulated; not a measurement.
{"formula": "KLi2TiCl6", "space_group": "P-1", "property": "relaxed structure and formation energy", "method": {"name": "r²SCAN+U+rVV10 (U = 1.4 eV on Ti)", "program": "dft", "known_error": "On oxides and halides with a U in our tests, it missed measured formation enthalpies by 0.03 eV per atom and volumes by 2% on average. Its competing phases and elements may have used any of our builds. Put on one zero, their energies agreed within 0.13 meV per atom in nine of ten, but about one magnetic run in fifty ended in another state."}, "notes": ["A learned potential took the relaxation's first steps, and DFT finished it. No distortion of lower symmetry was looked for, except any that an order of spins or orbitals brings, so the crystal may be unstable against one.", "The hull is built from a list of measured and predicted phases of these elements, in the same method. Most of those were relaxed by a learned potential and then loosely by DFT, which in a few left the potential's cell as it was.", "The energies of the metals with a U, and of O₂, F₂ and Cl₂, each have a shift that is fitted to measured formation enthalpies.", "A label such as Cl1 counts that element's sites, in the structure's order.", "The crystal's structure is within 0.1 Å of space group R-3.", "The formation energy is relative to bcc K, bcc Li, Ti's fitted energy and Cl₂'s fitted energy.", "Our list of phases has no other structure of this formula, so none was compared.", "In our tests on five chlorides and bromides, the gap in r²SCAN with a U was up to 1.5 eV too narrow.", "r²SCAN+U+rVV10 can choose the wrong magnetic order, or give one to a crystal that really has none.", "A U can give moments to a compound with one d electron that really has none, as it does the metal SrVO₃, and VO₂, whose ions really pair.", "With a U, an order of the d orbitals can distort a crystal far more than it really does."], "caution": "Some of these results are doubtful; see the notes after them.", "values": {"formation_energy_eV_per_atom": -2.043, "energy_above_hull_meV_per_atom": 10, "band_gap_eV": 1.74, "gap_is_direct": true, "least_direct_gap_eV": 1.74, "density_g_per_cm3": 2.1, "volume_Å3_per_atom": 24.82, "magnetic_order": "ferromagnetic", "kind_of_order_is_decided_in_this_method": false, "net_moment_μB_per_formula_unit": 1.0, "dimensions_of_bonding": 3, "is_polar": false, "nearest_neighbours_Å": {"Ti–Cl": 2.43, "Li–Cl": 2.47, "K–Cl": 3.1}, "neighbours": {"K": "6 Cl (2 at 3.10, 2 at 3.11 and 2 at 3.12 Å)", "Li": "6 Cl at 2.47 to 2.62 Å [LiCl₆ octahedron, angles 84 to 96°]", "Ti": "6 Cl (4 at 2.43 and 2 at 2.45 Å) [TiCl₆ octahedron]", "Cl1": "1 Ti at 2.43 Å, 2 Li at 2.50 and 2.62 Å and 1 K at 3.12 Å", "Cl2": "1 Ti at 2.45 Å, 2 Li at 2.47 and 2.58 Å and 1 K at 3.10 Å", "Cl3": "1 Ti at 2.43 Å, 2 Li at 2.50 and 2.61 Å and 1 K at 3.11 Å"}, "shortest_distances_of_other_pairs_Å": {"Li–Li": 3.58, "Li–Ti": 3.62, "K–Li": 3.75}, "lowest_mixture_of_other_formulas": [{"formula": "LiCl", "space_group": "Fm-3m", "share_of_atoms": 0.4, "formation_energy_eV_per_atom": -2.07, "structure_is_from": "the Materials Project"}, {"formula": "K3TiCl6", "space_group": "P2_1/c", "share_of_atoms": 0.333, "formation_energy_eV_per_atom": -2.157, "structure_is_from": "the Materials Project"}, {"formula": "TiCl3", "space_group": "P-1", "share_of_atoms": 0.267, "formation_energy_eV_per_atom": -1.898, "structure_is_from": "the Materials Project"}], "energy_above_that_mixture_meV_per_atom": 10}, "structure": {"cell": {"a": 6.247, "b": 6.259, "c": 8.135, "alpha": 67.6, "beta": 67.48, "gamma": 60.48}, "sites": [["K", "1a", 0, 0, 0], ["Li", "2i", 0.1696, 0.17, 0.4863], ["Ti", "1h", 0.5, 0.5, 0.5], ["Cl", "2i", 0.1162, 0.439, 0.6906], ["Cl", "2i", 0.242, 0.8845, 0.3102], ["Cl", "2i", 0.4365, 0.756, 0.6902]], "relaxed_in": "r²SCAN+U+rVV10 (U = 1.4 eV on Ti)", "before_relaxation": {"source": "a calculated one from the Alexandria database", "space_group": "R-3", "cell": {"a": 6.368, "c": 22.396}, "sites": [["K", "3a", 0, 0, 0], ["Li", "6c", 0, 0, 0.1722], ["Ti", "3b", 0, 0, 0.5], ["Cl", "18f", 0.002, 0.3172, 0.5618]]}}, "notes_on_the_results": {"notes": ["Another state ties with parallel spins, which are shown by convention.", "The lowest orders that were compared lie within 1 meV per magnetic atom of each other, so in this method the crystal would order only below about 10 K, if at all, unless other pairs of spins couple more strongly.", "The crystal's relaxation began in space group R-3 with 10 atoms in the primitive cell, and didn't keep that symmetry.", "Through its 6 Cl, Li shares edges with 3 Li and 3 Ti. Through its 6 Cl, Ti shares edges with 6 Li. That count leaves out K.", "The magnetic order is undecided, since the lowest states are too close to rank with confidence.", "The gap depends on the order: in r²SCAN+U+rVV10 and on the same k-points, another state, with opposed spins and no net moment, has a gap that is 0.15 eV wider.", "Occupations of the d shells' natural orbitals, out of 1 for each spin, with U = 1.4 eV on Ti: Ti, majority 0.99, 0.27, 0.24, 0.10 × 2 and minority 0.23, 0.22, 0.09, 0.08, 0.06.", "The electrons with a U may settle in several states, and this is the lowest that a search found in this cell. The orbitals with a U have less symmetry than the starting structure, and the atoms were free to follow.", "The band gap is direct, at the zone-boundary point k = (0.5, 0.5, 0.5). Both edges of the gap belong to the majority spin. The conduction bands are as low at the zone-boundary point k = (0.5, 0.5, 0), to within 0.01 eV. Here k is in the reciprocal axes of the conventional cell."]}, "run_times": {"relaxation_and_ground_state": ["The learned potential PET-MAD, first guess at the structure, which DFT may not use (10 atoms): 10 s on 4 vCPUs (Intel Xeon).", "r²SCAN+U+rVV10 single point (10 atoms, 50 k-points, spin-polarised): 50 s on 4 vCPUs (Intel Xeon).", "r²SCAN+U+rVV10 search for the lowest filling of the orbitals, 3 runs (10 atoms, spin-polarised, light settings): from 15 s (12 k-points) to 4.8 min (16 k-points) on 4 vCPUs (Intel Xeon), summing to 6.7 min.", "r²SCAN+U+rVV10 single point, 8 runs (10 atoms): from 9 s (3×3×3 k-mesh, spin-polarised, light settings) to 52 s (50 k-points, spin-polarised) on 4 vCPUs (Intel Xeon), summing to 4.1 min.", "r²SCAN+U+rVV10 single point, 14 runs (spin-polarised): from 4 s (10 atoms, 48 k-points, light settings) to 54 s (20 atoms, 90 k-points) on 16 vCPUs, summing to 2.7 min.", "r²SCAN+U+rVV10 relaxation, 5 runs (10 atoms, spin-polarised): from 11 s (48 k-points, 5 steps) to 39 s (180 k-points, 2 steps) on 16 vCPUs, summing to 1.9 min.", "r²SCAN+U+rVV10 single point with band energies, 3 runs (10 atoms, 180 k-points, spin-polarised): from 9 s (bands at 30 k-points) to 35 s (bands at 180 k-points) on 16 vCPUs, summing to 65 s.", "Together these used 2.3 vCPU-hours."]}}